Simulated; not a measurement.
{"formula": "C3S8", "space_group": "P-1", "property": "refractive index and optical absorption", "method": {"name": "r²SCAN+rVV10 by independent particles, moved to HSE06's gap, without excitons, local fields, phonons or spin–orbit coupling", "program": "dft", "known_error": "In our tests on three crystals of molecules or rare-gas atoms the refractive index was 6 to 9% too high, partly because their relaxed cells are denser than the measured ones."}, "notes": ["Local fields, which are strong in a molecule or a molecular ion, would lower the index most along its bonds, and can halve the birefringence.", "The onsets rest on HSE06's gap, which is too narrow in such crystals, and leave out excitons, which lower a real edge and so take back much of that error, or reverse it. In our two tests, that gap lay 0.3 and 0.4 eV above the measured edge of absorption.", "Coordinates of k are in the reciprocal axes of the conventional cell."], "caution": "The crystal's structure or ground state is in some doubt; see the notes after the results.", "structure": {"cell": {"a": 4.321, "b": 9.102, "c": 11.715, "alpha": 101.72, "beta": 96.02, "gamma": 92.89}, "sites": [["C", "2i", 0.1416, 0.4694, 0.3116], ["C", "2i", 0.1775, 0.2923, 0.6795], ["C", "2i", 0.2125, 0.3624, 0.7952], ["S", "2i", 0.0265, 0.528, 0.8289], ["S", "2i", 0.0526, 0.6219, 0.4148], ["S", "2i", 0.108, 0.9545, 0.663], ["S", "2i", 0.1829, 0.1204, 0.9366], ["S", "2i", 0.3366, 0.9405, 0.8245], ["S", "2i", 0.3532, 0.13, 0.6163], ["S", "2i", 0.3628, 0.338, 0.3442], ["S", "2i", 0.4363, 0.3062, 0.9108]], "relaxed_in": "r²SCAN+rVV10", "starting_structure": "a measured one from the Crystallography Open Database"}, "values": {"refractive_index_at_long_wavelengths": 2.35, "electronic_permittivity": 5.5, "refractive_index_at_589_nm": 2.54, "refractive_index_at_589_nm_by_polarisation": {"at 16° from a": 2.11, "nearly perpendicular to the ab plane": 2.53, "at 15° from b": 2.92}, "birefringence_at_long_wavelengths": 0.615, "birefringence_at_589_nm": 0.815, "abbe_number": null, "onset_of_direct_absorption_at_1_per_μm_eV": 2.61, "onset_above_band_gap_eV": 0.44, "onset_of_direct_absorption_at_10_per_μm_eV": 2.98, "direct_absorption_at_589_nm_per_μm": 0, "efficiency_of_an_ideal_solar_cell_0.5_μm_thick_by_direct_absorption_percent": 8.6}, "ground_state": {"method": "r²SCAN+rVV10", "program": "dft", "energy_above_hull_meV_per_atom": 226, "magnetic_order": "none"}, "notes_on_the_results": {"notes": ["Every transition is moved up by 0.78 eV, which makes the least direct gap 2.52 eV, as in HSE06. The band gap in HSE06 is 2.18 eV, and without phonons nothing is absorbed between the two.", "The transition across r²SCAN+rVV10's least direct gap, at the zone-boundary point k = (0, 0.5, −0.5), is weak: its Kane energy 2|p|²/m is 0.09 eV, as a mean over polarisations. The first transition at that point whose mean Kane energy is 1 eV or more lies 1.68 eV higher.", "Some polarisation reaches 1 per μm at 2.53 eV, and at 2.91 eV all of them do, a spread of 0.39 eV. The first polarisation lies at 33° from b and the last at 18° from a, 86° apart.", "Up to 10 eV, the mean ε₂, smoothed by 0.1 eV, has peaks of 4.9 at 3.3 eV, 5.6 at 5.5 eV and 5.4 at 9.2 eV.", "The mean index rises by 0.2611 from 656 to 486 nm, for an Abbe number of 5.9, which doesn't count, since the crystal absorbs at or near those wavelengths.", "Sunlight (AM1.5G) offers 11.1 mA/cm² above the band gap of 2.18 eV, of which a film 500 nm thick on a mirror, with no reflection at its front, absorbs 5.0 by direct transitions. With only the radiative loss of a perfect absorber with that gap, a film's efficiency would be 8.6%. With so indirect a gap a real film also absorbs with a phonon's help, as silicon does, and could be far more efficient.", "The remaining notes are on the crystal's structure and ground state.", "In our tests on crystals of molecules, so narrow a gap in r²SCAN+rVV10 was typically 25 to 40% narrower than HSE06's, which may itself be too narrow."]}, "run_times": {"this_property": ["HSE06 single point with band energies (22 atoms, 24 k-points, bands at 6 k-points): 16 s on 32 vCPUs (AMD EPYC).", "r²SCAN+rVV10 single point with independent-particle optics (22 atoms, 48 k-points, 146 bands, k·p interpolation between the k-points): 23 s on 16 vCPUs (AMD EPYC).", "r²SCAN+rVV10 single point with independent-particle optics (22 atoms, 48 k-points, 1 k-point for the optics, 36 empty bands): 24 s on 16 vCPUs (Intel Xeon).", "Together these used 21 vCPU-minutes."]}}